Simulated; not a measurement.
{"material": "amorphous SiO₂/largely crystalline HfO₂ with an oxide layer of 75% Ta and 25% Dy", "family": "dipole layers between amorphous silica and largely crystalline hafnia", "design": {"dopant": "Dy", "codopant": "Ta", "share": 75}, "added_cations_1e14_per_cm2": {"Dy": 1.81, "Ta": 5.44}, "method": "Learned potentials made this structure. NEP89 quenched the two films, and PET-MAD relaxed them, and then, with every mass set to 25 u, melted the middle of the stack at 5000 K, held it at 3200 K for 4.5 ps, cooled it to 1400 K in 9 ps and then to 100 K, and relaxed it. r²SCAN in our DFT code at 500 eV (PAW, Γ point, dipole correction) then relaxed it for up to 12 steps, towards 0.12 eV/Å. Atoms tagged 0 stayed where the potentials put them, and those tagged 2 moved as one body. The undoped stacks' and crystalline oxides' values were calculated beforehand in our DFT code, with the same PAW files. A threshold shift is the vacuum step of a blank, which is the same stack with a layer of HfO₂, less this stack's. The learned potential is poor for open 4f shells, so it melted Y in place of Dy, and only the DFT relaxation tells the two apart. There Dy is trivalent, with its 4f electrons held in the core, so their levels are left out of the gap.", "check_against_measurements": "This method missed its check: for six elements, differences between mean shifts were 0.32 V off, where 0.25 was allowed and predicting no change gives 0.44. That supports a large change's direction, and not its size. The other quantities are unchecked. Measured with Dy alone, in other stacks: about −0.25 V from a 1 nm cap, of which an unknown share reached the interface (Van Elshocht et al., Journal of Vacuum Science and Technology B 27, 209, 2009).", "limits": "There is no silicon channel, gate metal or fixed charge, and the layer was put at the interface by hand. The potentials have no explicit long-range electrostatics. PET-MAD's energies favour large dipoles more than r²SCAN's do, so it probably exaggerates differences between layers. The slab's free faces can set its gap. The melt's height is fixed by an assumed volume for each oxide, which the added thickness mostly repeats.", "note": "This is one small glass. Its step scatters from glass to glass by 0.6 to 1.2 V, depending on the layer, so only the mean of many is a prediction. A state's shares are as our DFT code divides it among the atoms, and another division would give other shares.", "caution": "Some of these results are doubtful; see the notes after them.", "zero_of_the_shifts": "The blank only adds HfO₂ to HfO₂, which should shift nothing, yet its vacuum step lies 0.26 ± 0.05 V from that of the stack with no layer, for an unknown cause. So the zero of these shifts is unsure by about that much, and those from the blank were mostly more negative than the measured ones. This layer's mean shift is negative from the blank and positive from the stack with no layer, so the calculation doesn't show which way it moves a threshold.", "threshold_shift_of_all_cells_V": {"mean": -0.129, "standard_error": 0.079, "cells": 127, "mean_from_the_stack_with_no_layer": 0.136}, "r2SCAN": {"vacuum_step_hafnia_less_silica_eV": -1.294, "slab_gap_eV": 3.847, "highest_filled_state_shares": {"O": 0.95, "Si": 0.0, "Hf": 0.05, "Dy": 0.0, "Ta": 0.0}, "lowest_empty_state_shares": {"O": 0.34, "Si": 0.0, "Hf": 0.07, "Dy": 0.01, "Ta": 0.58}, "threshold_shift_V": 0.267, "largest_force_left_eV_per_angstrom": 0.102, "dopants": {"Dy": {"effective_coordination_number": 5.82, "oxygen_bond_angstrom": 2.303, "share_of_its_oxygens_on_Si": 0.4, "share_of_its_oxygens_on_Hf": 0.4}, "Ta": {"effective_coordination_number": 4.8, "oxygen_bond_angstrom": 1.929, "share_of_its_oxygens_on_Si": 0.15, "share_of_its_oxygens_on_Hf": 0.62}}, "Si_O_Si_bridges": 43, "oxygens_on_one_Si": 11, "O_O_bonds": 0}, "structure_from_the_learned_potentials": {"cell_angstrom": [10.5, 10.5, 30.0], "elements": "O Si O Si O O O O O O Si O Si O O O O Si O Si O O O Si O O Si O O O O Si Si Si O O Si O Si O O O O O O O Si Si Si O Si O Si Si O Si O O O O Si O Si Si O O O O O O Si O O Hf O O O O O O O Hf O O Hf O O Hf Hf Hf Hf O O O O O Hf O O O O O Hf O Hf Hf Hf O Hf O Hf Hf O O O Hf O Hf Hf O O O O Hf O O O O O O Hf O O Hf O O Hf O O Hf Hf O O O O O O O O Dy Dy O O O Ta O Ta O O Ta O O Ta O O O Ta O O Ta", "tags": "10001100010110110101101110011001111100011100111000100111100001000000010011211212221112221112221121211221212112211211211221221222211222112112221111111111111111111111111111", "positions_angstrom": [[1.209, 2.968, 10.538], [8.499, 0.38, 6.636], [6.005, 5.307, 8.228], [9.253, 5.872, 7.171], [8.338, 8.37, 14.012], [7.231, 2.205, 12.18], [2.183, 1.842, 8.417], [8.112, 10.235, 8.079], [0.698, 2.908, 6.496], [6.242, 9.046, 9.696], [9.8, 2.844, 7.344], [9.965, 5.991, 10.627], [0.989, 1.762, 9.504], [5.594, 0.103, 7.61], [3.073, 3.667, 12.25], [9.119, 0.595, 11.13], [1.512, 9.627, 8.086], [6.655, 8.601, 11.234], [10.091, 1.973, 8.68], [9.232, 7.292, 9.998], [4.382, 4.083, 9.982], [7.318, 10.379, 5.624], [6.794, 1.064, 9.88], [4.175, 4.592, 11.514], [6.955, 10.025, 11.978], [7.854, 5.862, 6.339], [1.434, 7.113, 6.322], [8.489, 5.301, 16.822], [2.783, 8.208, 10.06], [1.994, 0.681, 6.056], [9.397, 4.352, 7.71], [10.347, 10.027, 11.06], [4.871, 9.238, 19.741], [1.53, 3.194, 12.098], [1.396, 6.917, 12.038], [5.856, 7.799, 12.385], [5.011, 2.874, 6.421], [5.503, 6.865, 6.121], [4.252, 7.87, 6.129], [7.896, 7.527, 10.941], [0.269, 9.656, 12.587], [1.013, 0.382, 10.339], [9.069, 6.907, 8.435], [4.816, 9.271, 5.413], [10.06, 8.679, 10.193], [3.77, 6.158, 11.47], [7.043, 3.776, 11.773], [2.5, 8.381, 8.477], [2.096, 2.129, 6.812], [8.59, 2.023, 6.614], [2.858, 7.498, 11.527], [5.71, 4.23, 5.84], [5.738, 3.947, 9.105], [0.107, 5.856, 12.097], [6.976, 3.811, 10.134], [7.538, 0.884, 11.326], [0.599, 4.418, 12.56], [1.685, 7.072, 7.941], [0.053, 6.23, 6.203], [9.991, 10.393, 6.33], [1.025, 9.971, 6.555], [5.591, 4.399, 12.3], [6.66, 10.376, 8.792], [6.28, 5.552, 6.627], [3.852, 8.416, 7.596], [5.303, 1.534, 5.539], [3.381, 3.003, 6.387], [5.571, 2.79, 7.966], [1.128, 8.597, 5.727], [1.144, 1.903, 12.986], [5.718, 0.02, 5.987], [2.946, 6.941, 5.636], [2.741, 6.031, 18.972], [2.703, 6.712, 16.914], [6.418, 9.328, 22.767], [8.223, 2.859, 20.275], [8.129, 8.041, 20.594], [6.416, 4.081, 22.768], [0.242, 1.849, 15.72], [8.168, 3.755, 24.579], [8.168, 9.006, 24.58], [4.666, 5.196, 23.062], [9.704, 5.531, 19.03], [1.077, 8.056, 20.654], [9.81, 1.64, 20.508], [9.917, 9.329, 22.764], [1.174, 1.313, 24.527], [8.166, 10.444, 23.054], [1.118, 4.489, 19.177], [2.71, 1.743, 20.282], [8.096, 4.099, 18.539], [9.92, 1.355, 22.573], [4.668, 1.313, 24.526], [2.914, 4.082, 22.769], [7.81, 7.859, 16.819], [5.995, 6.805, 15.207], [4.668, 10.443, 23.055], [5.032, 0.049, 20.787], [1.165, 3.753, 24.587], [6.632, 5.728, 18.663], [8.868, 0.426, 14.279], [6.417, 6.605, 22.577], [2.916, 7.859, 24.159], [4.677, 5.458, 20.798], [2.916, 2.606, 24.154], [4.61, 4.341, 19.13], [9.917, 2.609, 24.155], [8.909, 10.416, 16.812], [1.037, 9.455, 19.17], [1.162, 9.006, 24.581], [1.167, 5.194, 23.062], [9.733, 6.935, 20.522], [4.526, 5.585, 17.258], [2.919, 1.359, 22.567], [8.095, 0.453, 20.925], [2.922, 7.128, 20.617], [4.663, 3.753, 24.583], [6.568, 6.865, 20.508], [0.91, 7.985, 13.986], [9.92, 4.078, 22.768], [8.16, 1.316, 24.524], [1.156, 5.503, 20.921], [1.173, 6.566, 24.531], [1.166, 10.445, 23.054], [8.103, 5.499, 20.981], [2.922, 6.609, 22.574], [2.915, 9.334, 22.772], [9.916, 6.605, 22.577], [8.169, 6.565, 24.532], [10.156, 3.074, 18.503], [6.434, 1.715, 20.49], [6.415, 1.356, 22.568], [4.668, 9.003, 24.58], [6.418, 7.857, 24.159], [10.157, 0.511, 18.861], [1.077, 2.838, 20.596], [9.917, 7.861, 24.156], [10.081, 8.013, 18.611], [1.219, 0.237, 20.881], [6.415, 2.608, 24.152], [8.169, 5.195, 23.059], [4.667, 6.562, 24.536], [5.857, 8.094, 18.884], [6.211, 3.162, 18.883], [1.96, 8.606, 17.421], [4.396, 8.11, 16.791], [5.022, 10.314, 18.358], [3.227, 8.908, 19.496], [3.078, 8.547, 12.72], [4.546, 8.53, 14.38], [7.486, 6.513, 13.427], [2.511, 7.149, 14.952], [1.02, 9.787, 14.941], [6.205, 9.765, 15.218], [0.18, 0.696, 14.138], [3.627, 10.368, 15.59], [7.951, 9.432, 15.424], [10.344, 7.53, 15.679], [8.129, 4.697, 12.448], [3.483, 9.935, 17.318], [4.527, 2.621, 20.6], [4.822, 8.038, 20.993], [9.696, 6.701, 17.184], [2.372, 0.609, 18.476], [8.086, 2.56, 17.155], [0.954, 5.664, 17.214], [6.013, 6.983, 17.123], [9.894, 6.616, 13.309], [2.842, 3.382, 18.828], [9.633, 1.586, 17.221]]}, "structure_after_r2SCAN": {"cell_angstrom": [10.5, 10.5, 30.0], "elements": "O Si O Si O O O O O O Si O Si O O O O Si O Si O O O Si O O Si O O O O Si Si Si O O Si O Si O O O O O O O Si Si Si O Si O Si Si O Si O O O O Si O Si Si O O O O O O Si O O Hf O O O O O O O Hf O O Hf O O Hf Hf Hf Hf O O O O O Hf O O O O O Hf O Hf Hf Hf O Hf O Hf Hf O O O Hf O Hf Hf O O O O Hf O O O O O O Hf O O Hf O O Hf O O Hf Hf O O O O O O O O Dy Dy O O O Ta O Ta O O Ta O O Ta O O O Ta O O Ta", "tags": "10001100010110110101101110011001111100011100111000100111100001000000010011211212221112221112221121211221212112211211211221221222211222112112221111111111111111111111111111", "positions_angstrom": [[1.227, 3.055, 10.474], [8.499, 0.38, 6.636], [6.005, 5.307, 8.228], [9.253, 5.872, 7.171], [8.391, 8.528, 13.911], [7.284, 2.267, 12.153], [2.183, 1.842, 8.417], [8.112, 10.235, 8.079], [0.698, 2.908, 6.496], [6.236, 9.063, 9.698], [9.8, 2.844, 7.344], [10.0, 6.058, 10.631], [0.994, 1.802, 9.495], [5.594, 0.103, 7.61], [3.067, 3.802, 12.231], [9.129, 0.632, 11.069], [1.512, 9.627, 8.086], [6.682, 8.658, 11.231], [10.091, 1.973, 8.68], [9.249, 7.334, 9.984], [4.384, 4.089, 9.976], [7.318, 10.379, 5.624], [6.792, 1.09, 9.854], [4.216, 4.651, 11.49], [6.967, 10.092, 11.957], [7.854, 5.862, 6.339], [1.434, 7.113, 6.322], [8.614, 5.608, 16.626], [2.793, 8.238, 10.046], [1.994, 0.681, 6.056], [9.397, 4.352, 7.71], [10.356, 10.072, 11.009], [4.975, 9.667, 19.594], [1.554, 3.286, 12.028], [1.471, 6.906, 12.021], [5.887, 7.874, 12.392], [5.011, 2.874, 6.421], [5.503, 6.865, 6.121], [4.252, 7.87, 6.129], [7.926, 7.589, 10.939], [0.3, 9.699, 12.522], [1.039, 0.429, 10.328], [9.069, 6.907, 8.435], [4.816, 9.271, 5.413], [10.073, 8.727, 10.139], [3.865, 6.227, 11.412], [7.074, 3.841, 11.763], [2.5, 8.381, 8.477], [2.096, 2.129, 6.812], [8.59, 2.023, 6.614], [2.908, 7.526, 11.496], [5.71, 4.23, 5.84], [5.738, 3.947, 9.105], [0.126, 5.906, 12.102], [6.984, 3.846, 10.125], [7.556, 0.942, 11.291], [0.563, 4.44, 12.535], [1.685, 7.072, 7.941], [0.053, 6.23, 6.203], [9.991, 10.393, 6.33], [1.025, 9.971, 6.555], [5.609, 4.423, 12.289], [6.66, 10.376, 8.792], [6.28, 5.552, 6.627], [3.852, 8.416, 7.596], [5.303, 1.534, 5.539], [3.381, 3.003, 6.387], [5.571, 2.79, 7.966], [1.128, 8.597, 5.727], [1.273, 1.945, 12.862], [5.718, 0.02, 5.987], [2.946, 6.941, 5.636], [2.852, 6.387, 18.876], [2.804, 7.06, 16.84], [6.525, 9.81, 22.626], [8.337, 3.303, 20.115], [8.246, 8.484, 20.421], [6.522, 4.563, 22.627], [0.361, 2.022, 15.576], [8.275, 4.237, 24.438], [8.274, 9.488, 24.439], [4.772, 5.677, 22.921], [9.762, 5.876, 18.897], [1.197, 8.484, 20.527], [9.914, 2.064, 20.348], [10.023, 9.811, 22.622], [1.281, 1.795, 24.386], [8.273, 10.926, 22.912], [1.198, 4.875, 19.052], [2.809, 2.158, 20.123], [8.195, 4.424, 18.308], [10.026, 1.836, 22.431], [4.775, 1.795, 24.385], [3.021, 4.564, 22.628], [7.928, 8.148, 16.732], [6.071, 7.069, 15.144], [4.775, 10.925, 22.913], [5.132, 0.504, 20.614], [1.272, 4.235, 24.446], [6.777, 6.121, 18.532], [8.989, 0.578, 14.115], [6.524, 7.087, 22.436], [3.023, 8.341, 24.017], [4.795, 5.91, 20.662], [3.023, 3.088, 24.013], [4.693, 4.735, 19.025], [10.024, 3.09, 24.014], [8.996, 10.701, 16.662], [1.142, 9.843, 19.033], [1.269, 9.488, 24.44], [1.274, 5.675, 22.92], [9.832, 7.341, 20.374], [4.624, 5.945, 17.182], [3.026, 1.841, 22.425], [8.195, 0.911, 20.782], [3.044, 7.554, 20.477], [4.769, 4.235, 24.441], [6.686, 7.305, 20.374], [1.025, 8.119, 13.872], [10.027, 4.56, 22.626], [8.267, 1.798, 24.383], [1.232, 5.933, 20.776], [1.28, 7.047, 24.389], [1.272, 10.927, 22.912], [8.215, 5.969, 20.868], [3.028, 7.091, 22.433], [3.022, 9.815, 22.631], [10.023, 7.087, 22.436], [8.276, 7.047, 24.391], [10.257, 3.413, 18.327], [6.548, 2.168, 20.35], [6.522, 1.837, 22.427], [4.775, 9.484, 24.439], [6.525, 8.339, 24.018], [10.226, 0.861, 18.733], [1.171, 3.255, 20.455], [10.024, 8.343, 24.015], [10.21, 8.357, 18.478], [1.328, 0.678, 20.728], [6.522, 3.09, 24.011], [8.276, 5.677, 22.918], [4.774, 7.044, 24.395], [5.951, 8.496, 18.74], [6.307, 3.563, 18.714], [2.057, 8.972, 17.295], [4.479, 8.456, 16.665], [5.11, 10.698, 18.19], [3.337, 9.311, 19.344], [3.1, 8.619, 12.652], [4.625, 8.751, 14.288], [7.554, 6.632, 13.442], [2.637, 7.342, 14.881], [1.212, 9.927, 14.812], [6.311, 10.012, 15.09], [0.316, 0.809, 14.05], [3.728, 10.673, 15.412], [8.053, 9.675, 15.276], [10.446, 7.823, 15.568], [8.141, 4.799, 12.418], [3.569, 10.3, 17.153], [4.63, 3.07, 20.465], [4.942, 8.497, 20.864], [9.788, 7.028, 17.075], [2.456, 0.994, 18.307], [8.181, 2.856, 16.974], [1.062, 6.005, 17.127], [6.104, 7.333, 17.043], [9.955, 6.7, 13.31], [2.931, 3.766, 18.698], [9.726, 1.871, 17.072]]}, "notes_on_the_results": {"known_limit": "Where our DFT code holds a lanthanide's 4f shell in the core, it uses pslibrary's PAW files with an added f projector. That projector was set by agreement with VASP, so a repeat in VASP isn't wholly independent. "}, "run_times": ["melt and quench of 2 cells with the learned potential PET-MAD, 64 runs (170 atoms): 2,599 to 6,915 s each on 4 vCPUs (AMD EPYC, Intel Xeon).", "r²SCAN relaxation in our DFT code, 128 runs (170 atoms): 125 to 1,267 s each on 16 vCPUs (AMD EPYC, Intel Xeon).", "HSE06 single point in our DFT code, 4 runs (170 atoms): 543 to 1,200 s each on 16 vCPUs (AMD EPYC, Intel Xeon)."]}